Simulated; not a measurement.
{"series": "The ions of GeMe₄₋ₙ(vinyl)ₙ, in the gas", "what_changes": "the number of Me ligands that vinyl replaces, n", "about": "These values are gathered from the members' own records, and the series may have further members that aren't given here. A pair of members is compared in the methods that have both. The methods disagree on it if two put it in opposite orders, each by more than any stated margin, and it's otherwise too close to tell if one is within that margin. Signs are counted likewise. A percentage is null where the mean size is within the margin. Agreement between methods doesn't show that they're right.", "quantities": [{"quantity": "the vertical ionisation energy, in eV", "methods_and_checks": ["Single points in PySCF, in a triple-zeta basis with diffuse functions (quadruple zeta for CCSD(T)), on ωB97X-D3(BJ) structures, with a shared spin–orbit shift and, unless the value is vertical, zero-point energy. A member may never have been made. The check that follows covers only the members that are marked as within it. On 58 measured vertical ionisation energies of main-group molecules (all closed-shell, and mostly halides, hydrides and organics), ωB97M-V is off by a mean of 0.14 eV (1.3%), which passes the limit of 3% that was set beforehand, as do its trends."], "members": [{"member": "GeMe4", "ωB97M-V": 10.07, "PBE0-D3(BJ)": 9.83, "r²SCAN-D4": 9.64, "B2GP-PLYP-D3(BJ)": 10.06, "CCSD(T)": 10.24}, {"member": "GeMe3(vinyl)", "ωB97M-V": 9.58, "PBE0-D3(BJ)": 9.27, "r²SCAN-D4": 9.09, "B2GP-PLYP-D3(BJ)": 9.63, "CCSD(T)": 9.76}, {"member": "Ge(vinyl)4", "ωB97M-V": 9.56, "PBE0-D3(BJ)": 9.11, "r²SCAN-D4": 8.84, "B2GP-PLYP-D3(BJ)": 9.47}], "agreement": {"margin": 0.05, "all methods": {"on_each_member's_sign": {"agree": 3, "disagree": 0}, "on_each_pair's_order": {"agree": 2, "disagree": 0, "too_close_to_tell": 1}}, "PBE0-D3(BJ) against ωB97M-V": {"on_each_member's_sign": {"agree": 3, "disagree": 0}, "on_each_pair's_order": {"agree": 2, "disagree": 0, "too_close_to_tell": 1}, "mean_difference": -0.333, "mean_absolute_difference_as_percent_of_the_mean_size": 3.4, "mean_absolute_difference_in_changes_between_members_as_percent_of_their_mean_size": 41.2}, "r²SCAN-D4 against ωB97M-V": {"on_each_member's_sign": {"agree": 3, "disagree": 0}, "on_each_pair's_order": {"agree": 2, "disagree": 0, "too_close_to_tell": 1}, "mean_difference": -0.547, "mean_absolute_difference_as_percent_of_the_mean_size": 5.6, "mean_absolute_difference_in_changes_between_members_as_percent_of_their_mean_size": 56.9}, "B2GP-PLYP-D3(BJ) against ωB97M-V": {"on_each_member's_sign": {"agree": 3, "disagree": 0}, "on_each_pair's_order": {"agree": 2, "disagree": 0, "too_close_to_tell": 1}, "mean_difference": -0.0167, "mean_absolute_difference_as_percent_of_the_mean_size": 0.5, "mean_absolute_difference_in_changes_between_members_as_percent_of_their_mean_size": 27.5}, "CCSD(T) against ωB97M-V": {"on_each_member's_sign": {"agree": 2, "disagree": 0}, "on_each_pair's_order": {"agree": 1, "disagree": 0}, "mean_difference": 0.175, "mean_absolute_difference_as_percent_of_the_mean_size": 1.8, "mean_absolute_difference_in_changes_between_members_as_percent_of_their_mean_size": 2.0}}}, {"quantity": "the adiabatic ionisation energy, in eV", "methods_and_checks": ["Single points in PySCF, in a triple-zeta basis with diffuse functions (quadruple zeta for CCSD(T)), on ωB97X-D3(BJ) structures, with a shared spin–orbit shift and, unless the value is vertical, zero-point energy. A member may never have been made. Each ion has the lowest form that any start reached. Other isomers weren't searched for, and may lie lower. The check that follows covers only the members that are marked as within it. On 34 measured adiabatic ionisation energies of main-group molecules (mostly small hydrides, halides and alkyls, and none of Ga, In, Sn or Zn), ωB97M-V is off by a mean of 0.16 eV (1.6%), which passes the limit of 3% that was set beforehand, as do its trends."], "members": [{"member": "GeMe4", "ωB97M-V": 8.99, "PBE0-D3(BJ)": 8.87, "r²SCAN-D4": 8.77, "B2GP-PLYP-D3(BJ)": 8.97, "CCSD(T)": 9.11}, {"member": "GeMe3(vinyl)", "ωB97M-V": 8.93, "PBE0-D3(BJ)": 8.76, "r²SCAN-D4": 8.64, "B2GP-PLYP-D3(BJ)": 8.98, "CCSD(T)": 9.12}, {"member": "Ge(vinyl)4", "note": "Ge(vinyl)4⁺ has 1 new C–C contact at a bonding distance (1.51 Å). So this value isn't comparable with an intact ion's.", "ωB97M-V": 8.02, "PBE0-D3(BJ)": 7.71, "r²SCAN-D4": 7.68, "B2GP-PLYP-D3(BJ)": 8.01}], "agreement": {"margin": 0.05, "all methods": {"on_each_member's_sign": {"agree": 3, "disagree": 0}, "on_each_pair's_order": {"agree": 2, "disagree": 0, "too_close_to_tell": 1}}, "PBE0-D3(BJ) against ωB97M-V": {"on_each_member's_sign": {"agree": 3, "disagree": 0}, "on_each_pair's_order": {"agree": 3, "disagree": 0}, "mean_difference": -0.2, "mean_absolute_difference_as_percent_of_the_mean_size": 2.3, "mean_absolute_difference_in_changes_between_members_as_percent_of_their_mean_size": 19.6}, "r²SCAN-D4 against ωB97M-V": {"on_each_member's_sign": {"agree": 3, "disagree": 0}, "on_each_pair's_order": {"agree": 3, "disagree": 0}, "mean_difference": -0.283, "mean_absolute_difference_as_percent_of_the_mean_size": 3.3, "mean_absolute_difference_in_changes_between_members_as_percent_of_their_mean_size": 12.4}, "B2GP-PLYP-D3(BJ) against ωB97M-V": {"on_each_member's_sign": {"agree": 3, "disagree": 0}, "on_each_pair's_order": {"agree": 2, "disagree": 0, "too_close_to_tell": 1}, "mean_difference": 0.00667, "mean_absolute_difference_as_percent_of_the_mean_size": 0.3, "mean_absolute_difference_in_changes_between_members_as_percent_of_their_mean_size": 7.2}, "CCSD(T) against ωB97M-V": {"on_each_member's_sign": {"agree": 2, "disagree": 0}, "on_each_pair's_order": {"agree": 0, "disagree": 0, "too_close_to_tell": 1}, "mean_difference": 0.155, "mean_absolute_difference_as_percent_of_the_mean_size": 1.7, "mean_absolute_difference_in_changes_between_members_as_percent_of_their_mean_size": 116.7}}}, {"quantity": "the peak of the total cross section for ionisation by electrons, in Å²", "methods_and_checks": ["The binary-encounter-Bethe (BEB) model, on PySCF's Hartree–Fock orbitals with its threshold moved to DFT's ionisation energy, or on G₀W₀'s levels from ωB97X-D3(BJ). Both have core potentials beyond Ne. On 13 measured peak cross sections of main-group molecules (etchants, CO2 and halides of Si, Ga, Ge and Sn), BEB on Hartree–Fock's levels is off by a mean of 1.54 Å² (20.6%), and it misses the limits that were set beforehand (20% in values, 50% in their differences, and 85% of those with the right sign). On those 13, BEB on G₀W₀'s levels is off by 22.7%, and misses the limits too. On 7 more (alcohols, oxides of nitrogen and C2H2), which are too few to judge, the two are off by 12.5% and 20.6%, or 16.1% and 19.5% with a rough value for SiMe4."], "members": [{"member": "GeMe4", "BEB on Hartree–Fock's levels": 15.8, "BEB on G₀W₀'s levels": 16.8}, {"member": "GeMe3(vinyl)", "BEB on Hartree–Fock's levels": 17.0, "BEB on G₀W₀'s levels": 18.8}, {"member": "Ge(vinyl)4", "BEB on Hartree–Fock's levels": 22.7, "BEB on G₀W₀'s levels": 24.9}], "agreement": {"BEB on G₀W₀'s levels against BEB on Hartree–Fock's levels": {"on_each_member's_sign": {"agree": 3, "disagree": 0}, "on_each_pair's_order": {"agree": 3, "disagree": 0}, "mean_difference": 1.67, "mean_absolute_difference_as_percent_of_the_mean_size": 9.0, "mean_absolute_difference_in_changes_between_members_as_percent_of_their_mean_size": 17.4}}}, {"quantity": "the mean static electronic polarisability, in Å³", "methods_and_checks": ["ωB97M-V without its VV10 term, in PySCF, with all electrons in x2c-TZVPPall and diffuse functions. The polarisability is the electronic part alone, from the dipole in small static fields. The check that follows covers only the members that are marked as within it. On 16 measured polarisabilities (of hydrides, halides, three metallocenes and OsO4), ωB97M-V is off by a mean of 0.31 Å³ (3.6%), which passes the limit of 6% that was set beforehand, as do its trends."], "members": [{"member": "GeMe4", "ωB97M-V": 12.4}, {"member": "GeMe3(vinyl)", "ωB97M-V": 14.1}, {"member": "Ge(vinyl)4", "ωB97M-V": 19.2}]}]}